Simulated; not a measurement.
{"formula": "Ti", "space_group": "Fmmm", "property": "electron–phonon coupling and superconductivity", "method": {"name": "An attempt at harmonic phonons and their coupling to the electrons by linear response in r²SCAN, without spin–orbit coupling, and then at the isotropic Eliashberg equations, with an assumed μ* of 0.13, the conventional value (arXiv:cond-mat/9604124), which we take at the phonons' root mean square energy", "program": "dft", "known_error": "In our tests on 39 superconductors it gave 0.3 to 5.5 times the measured transition temperature, and typically 1.3 times, on 20 its λ was typically 1.5 times the value inferred from experiment, and a few metals that hardly superconduct, or don't, got transitions of up to 12 K."}, "notes": ["Spin fluctuations are left out, and if they are strong here they would lower the transition, or remove it.", "The remaining notes are on the crystal's structure and ground state.", "A non-collinear magnetic order, of which none was calculated, may be lower.", "r²SCAN can give a metal moments that are too large, or that the real one lacks, and can choose the wrong order."], "caution": "The crystal's structure or ground state is in some doubt; see the notes after the results.", "values": {"electron_phonon_coupling_lambda": null, "superconducting_temperature_K": null}, "structure": {"cell": {"a": 3.405, "b": 4.309, "c": 4.805}, "sites": [["Ti", "4a", 0, 0, 0]], "relaxed_in": "r²SCAN", "starting_structure": "a calculated one from the Materials Project"}, "ground_state": {"method": "r²SCAN", "program": "dft", "energy_above_hull_meV_per_atom": 81, "magnetic_order": "antiferromagnetic"}, "notes_on_the_results": {"notes": ["No value is given. The ground state has moments, which a run in PBEsol didn't keep, and this calculation is of the crystal without them.", "r²SCAN relaxes it to a rather different crystal. The run's numbers follow all the same. They may be far off.", "The DFT code relaxed the crystal again in r²SCAN, where its volume is 1.5% smaller, its cell's proportions change by 41% and its space group becomes Fm-3m. Linear response gave its harmonic phonons and their coupling to the electrons, on a mesh that stands for a supercell 15 Å wide. The electrons' smearing of 0.4 eV, with which the phonons were calculated, can hide a weak charge-density wave. For the sums over the Fermi surface, the phonons and their coupling were interpolated onto a much denser mesh.", "Coupling: λ = 1.11, with 1.53 states per eV per atom at r²SCAN's Fermi level. The phonons that couple have a logarithmic mean of 18.1 meV and a root mean square of 19.8 meV, so λ⟨ω²⟩ = 432 meV². That product goes inversely as the mass of the atoms that move, so it weighs light atoms most, and compares the strength of scattering only between crystals of like masses. The highest phonon is 27.2 meV.", "Phonons under 20.3 meV give half of λ. By wavevector, the 39% of the zone that couples most strongly gives half.", "Transition: the isotropic Eliashberg equations give 15.0 K with an assumed repulsion of μ* = 0.13 at the phonons' root mean square energy, 17.7 K with 0.10 and 12.6 K with 0.16. McMillan's formula gives 14.8 K, and Allen and Dynes's 15.7 K.", "The anisotropic equations, which let the gap vary over the Fermi surface as it can in a clean crystal, and follow the density of states away from the Fermi level, give 16.0 K. At a quarter of that temperature, the middle 90% of the states at the Fermi level have gaps of 2.36 to 3.11 meV, a spread of 28% of their mean.", "The coupling makes the electrons 1 + λ = 2.11 times as heavy, and with that their heat capacity over the temperature is γ = 7.59 mJ/(mol K²) per formula unit. The bands alone give a plasma energy of E = 5.6 eV and a Fermi speed of v = 0.37 × 10⁶ m/s, in the mean over directions. Without defects, the London penetration depth is then ħc√(1 + λ)/E = 51 nm. Mitrović's fit gives a superconducting gap of Δ = 2.57 meV for the isotropic transition, and so a coherence length of ħv/(πΔ(1 + λ)) = 14.4 nm.", "With an eighth of the points on the mesh for the Fermi surface, λ comes out within 1%, and the transition within 0.1 K. The full mesh's density of states is within 3% of the converged one. The phonons' own mesh wasn't refined. The phonons were calculated directly at none of the wavevectors that would double the primitive cell, so an instability there could be missed.", "The remaining notes are on the crystal's structure and ground state.", "The crystal's relaxation began in space group Im-3m with 1 atom in the primitive cell, and didn't keep that symmetry.", "The crystal lies 81 meV per atom above another structure of this formula, one from the Materials Project in space group P6/mmm.", "Against the structure on which the magnetic orders were first compared, the lowest one's relaxation strains the crystal by up to 7.8%."]}, "run_times": {"this_property": ["r²SCAN single point (1 atom, 576 k-points): 4 s on 4 vCPUs (AMD EPYC).", "r²SCAN relaxation, 3 runs (1 atom): from 5 s (17×17×17 k-mesh, 2 steps) to 15 s (18×18×18 k-mesh, 9 steps) on 4 vCPUs (AMD EPYC), summing to 28 s.", "r²SCAN DFPT electron–phonon coupling with its ground state, Boltzmann resistivity and Eliashberg equations (1 atom, 15×15×15 k-mesh, 5×5×5 q-mesh, 40×40×40 fine k- and q-mesh): 52 s on 16 vCPUs (AMD EPYC).", "Together these used 16 vCPU-minutes."]}}